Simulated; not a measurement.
{"series": "Core levels after adsorption of the methylchlorosilanes on bare C54-TiSi₂(001)", "what_changes": "the number of Cl", "about": "These values are gathered from the members' own records, and the series may have further members that aren't given here. A pair of members is compared in the methods that have both. The methods disagree on it if two put it in opposite orders, each by more than any stated margin, and it's otherwise too close to tell if one is within that margin. Signs are counted likewise. A percentage is null where the mean size is within the margin. Agreement between methods doesn't show that they're right.", "quantities": [{"quantity": "Si 2p3/2 binding energy from the Fermi level, in eV", "methods_and_checks": ["Plane-wave PAW DFT in VASP 6.6.1, as the difference of total energies with and without a core hole, corrected on a surface for the hole's periodic images. Each functional takes the same structure, which r²SCAN+rVV10 in our DFT code relaxed, mostly from a learned potential's proposal. Each element's binding energies are tied to one measured line, so the functionals' agreement on their size shows little, and it's their changes between members that test them. The runs have a frozen core, and on our test molecules r²SCAN's 2p shifts of Al, Si, P and S were on average 6 to 7% larger than all-electron PySCF's, by up to 0.6 eV, and some metals' were off by as large a share or more. A small shift whose initial- and final-state parts nearly cancel can be off by a larger one. A member with unlike atoms of an element gives the sort that its note names. Unless the quantity names an element, that atom can be of another element from one member to the next, as the one that binds comes first. Outside metals each face has its own zero, its vacuum level, so a change of binding energy between faces includes that of their potentials, and spectra wouldn't show it as it stands. Members can differ in their site and coverage, and their own records have the known errors."], "members": [{"member": "SiMe3Cl", "note": "2p3/2 of Si in SiMe3Cl, bonded to 3 C and Cl; its sort is unchecked against measurements", "r²SCAN": 102.16, "RPBE": 102.0, "PBEsol": 101.97}, {"member": "SiCl4", "note": "2p3/2 of Si in SiCl4, bonded to 4 Cl; its sort is unchecked against measurements", "r²SCAN": 103.51, "RPBE": 103.17, "PBEsol": 103.19}], "agreement": {"margin": 0.1, "all methods": {"on_each_member's_sign": {"agree": 2, "disagree": 0}, "on_each_pair's_order": {"agree": 1, "disagree": 0}}, "RPBE against r²SCAN": {"on_each_member's_sign": {"agree": 2, "disagree": 0}, "on_each_pair's_order": {"agree": 1, "disagree": 0}, "mean_difference": -0.25, "mean_absolute_difference_as_percent_of_the_mean_size": 0.2, "mean_absolute_difference_in_changes_between_members_as_percent_of_their_mean_size": 13.3}, "PBEsol against r²SCAN": {"on_each_member's_sign": {"agree": 2, "disagree": 0}, "on_each_pair's_order": {"agree": 1, "disagree": 0}, "mean_difference": -0.255, "mean_absolute_difference_as_percent_of_the_mean_size": 0.2, "mean_absolute_difference_in_changes_between_members_as_percent_of_their_mean_size": 9.6}}}, {"quantity": "shift of the named atom's line from the free molecule's, in eV", "methods_and_checks": ["Plane-wave PAW DFT in VASP 6.6.1, as the difference of total energies with and without a core hole, corrected on a surface for the hole's periodic images. Each functional takes the same structure, which r²SCAN+rVV10 in our DFT code relaxed, mostly from a learned potential's proposal. Each element's binding energies are tied to one measured line, so the functionals' agreement on their size shows little, and it's their changes between members that test them. The runs have a frozen core, and on our test molecules r²SCAN's 2p shifts of Al, Si, P and S were on average 6 to 7% larger than all-electron PySCF's, by up to 0.6 eV, and some metals' were off by as large a share or more. A small shift whose initial- and final-state parts nearly cancel can be off by a larger one. A member with unlike atoms of an element gives the sort that its note names. Unless the quantity names an element, that atom can be of another element from one member to the next, as the one that binds comes first. Outside metals each face has its own zero, its vacuum level, so a change of binding energy between faces includes that of their potentials, and spectra wouldn't show it as it stands. Members can differ in their site and coverage, and their own records have the known errors."], "members": [{"member": "SiMe3Cl", "note": "2p3/2 of Si in SiMe3Cl, bonded to 3 C and Cl; counted from free SiMe3Cl's Si bonded to 3 C and Cl; its sort is unchecked against measurements", "r²SCAN": -0.99, "RPBE": -1.15, "PBEsol": -1.08}, {"member": "SiCl4", "note": "2p3/2 of Si in SiCl4, bonded to 4 Cl; counted from free SiCl4's Si bonded to 4 Cl; its sort is unchecked against measurements", "r²SCAN": -2.93, "RPBE": -3.08, "PBEsol": -2.95}], "agreement": {"margin": 0.1, "all methods": {"on_each_member's_sign": {"agree": 2, "disagree": 0}, "on_each_pair's_order": {"agree": 1, "disagree": 0}}, "RPBE against r²SCAN": {"on_each_member's_sign": {"agree": 2, "disagree": 0}, "on_each_pair's_order": {"agree": 1, "disagree": 0}, "mean_difference": -0.155, "mean_absolute_difference_as_percent_of_the_mean_size": 7.9, "mean_absolute_difference_in_changes_between_members_as_percent_of_their_mean_size": 0.5}, "PBEsol against r²SCAN": {"on_each_member's_sign": {"agree": 2, "disagree": 0}, "on_each_pair's_order": {"agree": 1, "disagree": 0}, "mean_difference": -0.055, "mean_absolute_difference_as_percent_of_the_mean_size": 2.8, "mean_absolute_difference_in_changes_between_members_as_percent_of_their_mean_size": 3.6}}}, {"quantity": "Cl 2p3/2 binding energy from the Fermi level, in eV", "methods_and_checks": ["Plane-wave PAW DFT in VASP 6.6.1, as the difference of total energies with and without a core hole, corrected on a surface for the hole's periodic images. Each functional takes the same structure, which r²SCAN+rVV10 in our DFT code relaxed, mostly from a learned potential's proposal. Each element's binding energies are tied to one measured line, so the functionals' agreement on their size shows little, and it's their changes between members that test them. The runs have a frozen core, and on our test molecules r²SCAN's 2p shifts of Al, Si, P and S were on average 6 to 7% larger than all-electron PySCF's, by up to 0.6 eV, and some metals' were off by as large a share or more. A small shift whose initial- and final-state parts nearly cancel can be off by a larger one. A member with unlike atoms of an element gives the sort that its note names. Unless the quantity names an element, that atom can be of another element from one member to the next, as the one that binds comes first. Outside metals each face has its own zero, its vacuum level, so a change of binding energy between faces includes that of their potentials, and spectra wouldn't show it as it stands. Members can differ in their site and coverage, and their own records have the known errors."], "members": [{"member": "SiMe3Cl", "note": "2p3/2 of Cl in SiMe3Cl, bonded to Si, and to Ti of the surface; its sort is unchecked against measurements", "r²SCAN": 200.79, "RPBE": 200.69, "PBEsol": 200.65}, {"member": "SiCl4", "note": "2p3/2 of Cl in SiCl4, bonded to Si, and to Ti of the surface; its sort is unchecked against measurements", "r²SCAN": 201.09, "RPBE": 200.86, "PBEsol": 200.87}], "agreement": {"margin": 0.1, "all methods": {"on_each_member's_sign": {"agree": 2, "disagree": 0}, "on_each_pair's_order": {"agree": 1, "disagree": 0}}, "RPBE against r²SCAN": {"on_each_member's_sign": {"agree": 2, "disagree": 0}, "on_each_pair's_order": {"agree": 1, "disagree": 0}, "mean_difference": -0.165, "mean_absolute_difference_as_percent_of_the_mean_size": 0.1, "mean_absolute_difference_in_changes_between_members_as_percent_of_their_mean_size": 43.3}, "PBEsol against r²SCAN": {"on_each_member's_sign": {"agree": 2, "disagree": 0}, "on_each_pair's_order": {"agree": 1, "disagree": 0}, "mean_difference": -0.18, "mean_absolute_difference_as_percent_of_the_mean_size": 0.1, "mean_absolute_difference_in_changes_between_members_as_percent_of_their_mean_size": 26.7}}}, {"quantity": "shift from the substrate's own line, of a surface atom that the species has changed, in eV", "methods_and_checks": ["Plane-wave PAW DFT in VASP 6.6.1, as the difference of total energies with and without a core hole, corrected on a surface for the hole's periodic images. Each functional takes the same structure, which r²SCAN+rVV10 in our DFT code relaxed, mostly from a learned potential's proposal. Each element's binding energies are tied to one measured line, so the functionals' agreement on their size shows little, and it's their changes between members that test them. The runs have a frozen core, and on our test molecules r²SCAN's 2p shifts of Al, Si, P and S were on average 6 to 7% larger than all-electron PySCF's, by up to 0.6 eV, and some metals' were off by as large a share or more. A small shift whose initial- and final-state parts nearly cancel can be off by a larger one. A member with unlike atoms of an element gives the sort that its note names. Unless the quantity names an element, that atom can be of another element from one member to the next, as the one that binds comes first. Outside metals each face has its own zero, its vacuum level, so a change of binding energy between faces includes that of their potentials, and spectra wouldn't show it as it stands. Members can differ in their site and coverage, and their own records have the known errors."], "members": [{"member": "SiMe3Cl", "note": "2p3/2 of surface Ti bonded to 8 Si, and to Cl of the species; its sort is unchecked against measurements", "r²SCAN": 0.56, "RPBE": 0.52, "PBEsol": 0.52}, {"member": "SiCl4", "note": "2p3/2 of surface Ti bonded to 8 Si, and to Cl of the species; its sort is unchecked against measurements", "r²SCAN": 0.46, "RPBE": 0.42, "PBEsol": 0.43}], "agreement": {"margin": 0.1, "all methods": {"on_each_member's_sign": {"agree": 2, "disagree": 0}, "on_each_pair's_order": {"agree": 0, "disagree": 0, "too_close_to_tell": 1}}, "RPBE against r²SCAN": {"on_each_member's_sign": {"agree": 2, "disagree": 0}, "on_each_pair's_order": {"agree": 0, "disagree": 0, "too_close_to_tell": 1}, "mean_difference": -0.04, "mean_absolute_difference_as_percent_of_the_mean_size": 7.8, "mean_absolute_difference_in_changes_between_members_as_percent_of_their_mean_size": 0.0}, "PBEsol against r²SCAN": {"on_each_member's_sign": {"agree": 2, "disagree": 0}, "on_each_pair's_order": {"agree": 0, "disagree": 0, "too_close_to_tell": 1}, "mean_difference": -0.035, "mean_absolute_difference_as_percent_of_the_mean_size": 6.9, "mean_absolute_difference_in_changes_between_members_as_percent_of_their_mean_size": 10.0}}}]}